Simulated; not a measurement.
{"formula": "Ce5Y3N8", "space_group": "R-3m", "property": "electric field gradients and quadrupole couplings", "method": {"name": "r²SCAN", "program": "dft", "known_error": "In our tests on 74 crystals, none a known magnet or with a U, 83 quadrupole couplings lay typically 10% from the measured ones, but small ones can be far off, and in four salts with nearly degenerate d orbitals Fe's Mössbauer splittings were mostly 1.6 to 3 times too large."}, "notes": ["The gradients are for atoms at rest. Vzz is the tensor's principal value of largest size. A coupling is the size of eQVzz/h, for the isotope's tabulated quadrupole moment Q (Stone, IAEA, INDC(NDS)-0833, 2021). A site's number counts its element's sites in the structure's order.", "Spin–orbit coupling is left out, which can move the gradients at and beside Ce. In our tests it moved some heavy elements' by next to nothing, and Bi's in Bi₂Se₃ by over half.", "The remaining notes are on the crystal's structure and ground state.", "r²SCAN leaves the 4f electron of trivalent Ce at the Fermi level, which can make an insulator a metal. A partly filled 4f shell has several states in r²SCAN, and a calculation can end in one that is up to 0.1 eV per atom above the lowest.", "r²SCAN can give a metal moments that are too large, or that the real one lacks, and can choose the wrong order."], "caution": "Some of these results are doubtful; see the notes after them.", "structure": {"cell": {"a": 7.084, "c": 17.394}, "sites": [["Ce", "3a", 0, 0, 0], ["Ce", "3b", 0, 0, 0.5], ["Ce", "9d", 0.5, 0, 0.5], ["Y", "9e", 0.5, 0, 0], ["N", "6c", 0, 0, 0.2512], ["N", "18h", 0.1652, 0.8348, 0.585]], "relaxed_in": "r²SCAN", "starting_structure": "a calculated one from the Alexandria database"}, "values": {"sites": {"Ce1": {"Vzz_1e21_V_per_m2": null}, "Ce2": {"Vzz_1e21_V_per_m2": null}, "Ce3": {"Vzz_1e21_V_per_m2": null}, "Y": {"Vzz_1e21_V_per_m2": 0.52, "asymmetry": 0.4}, "N1": {"Vzz_1e21_V_per_m2": 0.14, "asymmetry": 0.0, "Vzz_axis": "along c", "isotope": "14N", "quadrupole_coupling_size_MHz": 0.068, "highest_NQR_line_MHz": 0.051}, "N2": {"Vzz_1e21_V_per_m2": -0.65, "asymmetry": 0.13, "Vzz_axis": "towards a neighbouring Ce", "isotope": "14N", "quadrupole_coupling_size_MHz": 0.322, "highest_NQR_line_MHz": 0.252}}}, "ground_state": {"method": "r²SCAN", "program": "dft", "energy_above_hull_meV_per_atom": 18, "magnetic_order": "antiferromagnetic", "kind_of_order_is_decided_in_this_method": false}, "notes_on_the_results": {"notes": ["In 10²¹ V/m², Vzz comes out as +1.76 (asymmetry 0.00) at Ce1, −1.9 (asymmetry 0.00) at Ce2 and −2.44 (asymmetry 0.23) at Ce3. That isn't given as a value, since the f shell may be partly filled, and this calculation can't be relied on for which of its orbitals are filled.", "By Löwdin's projections, N1's p orbital along the axis of Vzz holds 1.39 electrons, and the two across it 1.39 each on average; N2's p orbital along the axis of Vzz holds 1.38 electrons, and the two across it 1.38 each on average. These counts move charge from anions to cations, so they compare only between sites with like neighbours, and to about 0.03 electron. In our tests an imbalance of under 0.2 electron followed the gradient poorly.", "At Y, a coarser mesh of k-points may change the gradient by up to a quarter, or by 0.04 × 10²¹ V/m² where it is small.", "The gradients are those of the magnetic state, whose order, uneven filling of the orbitals or slight distortion can give a site a gradient or an asymmetry that the structure's symmetry forbids. Where it makes a site's atoms differ, the largest is given. Vzz runs from +0.109 to +0.137 at N1. An NQR line leaves out the hyperfine field of that order, which would split it.", "The remaining notes are on the crystal's structure and ground state.", "The magnetic order is undecided, since the lowest states are too close to rank with confidence."]}, "run_times": {"this_property": ["r²SCAN single point with electric field gradients, 2 runs (32 atoms, spin-polarised): 2.5 min (108 k-points) and 3.2 min (242 k-points) on 16 vCPUs (Intel Xeon).", "r²SCAN single point (32 atoms, 196 k-points, spin-polarised): 3.0 min on 16 vCPUs (Intel Xeon).", "Together these used 2.3 vCPU-hours."]}}